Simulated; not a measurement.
{"formula": "Cu2HgSnTe2Se2", "space_group": "C2", "property": "Bader charges", "method": {"name": "r²SCAN+rVV10, with Bader's analysis of the density", "program": "our DFT code", "known_error": "In our tests on over 100 crystals, our DFT code's and VASP's mean charges of an element differed by 0.01 e in the median, and by about 0.3 e at most, in perchlorates, where our DFT code's match a calculation with all the electrons."}, "notes": ["A Bader charge is not an oxidation state: in a salt it's usually smaller, and in an alloy it also counts how the atoms share the space.", "Our own script averages the atoms' charges, and gives any maximum of the density on a bond between two like atoms of a non-metal or metalloid to those atoms.", "Electrons between the atoms, as in an electride, count as an atom's unless the density has a maximum there.", "The values leave out spin–orbit coupling.", "The remaining notes are on the crystal's structure and ground state.", "r²SCAN+rVV10 puts Cu's and Ag's filled d levels too high, so such a compound's gap is typically 0.6 to 1.1 eV too narrow, and can close."], "values": {"mean_charges_e": {"Cu": 0.32, "Hg": 0.26, "Sn": 0.97, "Te": -0.32, "Se": -0.62}, "mean_basin_volumes_Å3": {"Cu": 16.2, "Hg": 27.7, "Sn": 24.4, "Te": 35.9, "Se": 29.5}}, "structure": {"cell": {"a": 13.254, "b": 6.028, "c": 6.018, "beta": 116.4}, "sites": [["Cu", "4c", 0.2499, 0, 0.2766], ["Hg", "2a", 0, 0.4976, 0], ["Sn", "2b", 0, 0.0284, 0.5], ["Te", "4c", 0.1451, 0.7609, 0.8873], ["Se", "4c", 0.14, 0.2514, 0.3918]], "relaxed_in": "r²SCAN+rVV10", "starting_structure": "a calculated one from the Open Quantum Materials Database"}, "ground_state": {"method": "r²SCAN+rVV10", "program": "our DFT code", "energy_above_hull_meV_per_atom": 23, "magnetic_order": "none"}, "run_times": {"this_property": ["Our DFT code, r²SCAN+rVV10 single point with Bader charges (8 atoms, 432 k-points): 25 s on 16 vCPUs (AMD EPYC)."]}}